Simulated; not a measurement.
{"material": "amorphous Ti₄₅Hf₃₄Nb₂₁ oxide", "family": "optical oxide films and glasses", "design": {"base": "Ti", "second": "Hf", "second_percent": 34, "third": "Nb", "third_percent": 21, "fourth": null, "fourth_percent": 0}, "nominal_atomic_percent": {"Hf": 10.95, "Nb": 6.76, "O": 67.79, "Ti": 14.49}, "method": "One cell of this glass, which learned potentials quenched from the melt and DFT then relaxed. One cell's values scatter about the glass's. Springs kept the hot anions from pairing. So fast a quench leaves more disorder than a real glass has, and the composition may really crystallise or unmix. VASP then calculated the cells in r²SCAN+rVV10 at one k-point, without spin. A cell counts as relaxed if no force is over 0.15 eV/Å. A learned potential proposes how the ions follow a strain or a field, and directions in which it slides are pinned. That can leave one cell's modulus a fifth too high. The moduli are Voigt's averages, an upper bound. Neighbours are counted within 1.32 times the cation's usual distance to its three nearest anions, and their means are over the cations. The mean bond length averages each kind of bond's median. The formation energy is from the elements' crystals and molecules, whose runs had their own cutoff and k-meshes, with no correction. The electrons' responses are plain r²SCAN's. The spectrum is of independent electrons on a finer mesh, with the empty bands raised by HSE06's shift. Tauc's line is fitted where α is 30,000 to 200,000 per cm, and no gap is given where it ends well below the cells' lowest transitions. The index is at 633 nm, from ε∞ in a finite field, with that spectrum's dispersion.", "check_against_measurements": {"summary": "Against measurements on dense films and bulk glasses of oxides and oxynitrides, this method's mean error, and its root-mean-square error in a change, were: density 1% low and 5% (45 cases); Young's modulus 18% low and 21% (29 cases); index 1% high and 3% (34 cases); dielectric constant κ 3% low and 37% (76 cases); Tauc gap 13% low and 23% (31 cases, and 1 with no value). Over amorphous materials of all sorts, they were 1% high and 2% for 50 bond lengths, and 1% high and 13% for 53 coordination numbers. No formation energy or thermal conductivity was compared.", "properties": {"density": {"bar": "met", "least_change_taken_as_resolved": "12%"}, "Young's modulus": {"bar": "missed, with an error in a change of 21% (23% among films), against a bar of 11% and 64% for predicting no change", "least_change_taken_as_resolved": "26%"}, "refractive index": {"bar": "missed, with an error in a change of 4.1% among films, against a bar of 3.5% and 19% for predicting no change", "least_change_taken_as_resolved": "7%"}, "dielectric constant κ": {"bar": "missed, with an error in a change of 37% (45% among films), against a bar of 15% and 90% for predicting no change", "least_change_taken_as_resolved": "57%"}, "Tauc gap": {"bar": "missed, with an error in a change of 23%, against a bar of 9% and 39% for predicting no change", "least_change_taken_as_resolved": "26%"}, "mean bond length": {"bar": "missed, with an error in a change of 2.7% among films, against a bar of 2% and 22% for predicting no change", "least_change_taken_as_resolved": "4%"}, "mean coordination number": {"bar": "missed, with an error in a change of 13% (15% among films), against a bar of 10% and 69% for predicting no change", "least_change_taken_as_resolved": "17%"}}}, "atoms_in_the_cell": {"Hf": 11, "Nb": 6, "O": 67, "Ti": 15}, "density_g_per_cm3": 6.062, "youngs_modulus_gpa": 145.299, "mean_coordination": 6.0, "mean_bond_length_angstrom": 2.011, "formation_energy_ev_per_atom": -3.361, "bulk_modulus_gpa": 127.365, "shear_modulus_gpa": 55.463, "failures": [], "structure_from_the_learned_potential": {"cubic_cell_side_angstrom": 10.577, "positions_angstrom": {"Hf": [[5.299, 1.142, 6.0], [10.03, 7.857, 2.948], [0.486, 0.91, 3.598], [2.534, 2.607, 5.193], [10.172, 0.688, 10.337], [7.104, 9.19, 8.263], [10.492, 7.522, 6.29], [4.224, 1.857, 2.285], [10.013, 7.786, 9.652], [2.275, 9.809, 6.538], [7.789, 5.912, 0.996]], "Nb": [[7.145, 3.575, 3.845], [2.63, 9.011, 2.295], [4.473, 4.55, 9.862], [2.713, 9.596, 9.626], [10.167, 4.0, 6.067], [7.494, 9.207, 0.962]], "O": [[6.112, 4.922, 0.017], [1.967, 7.937, 5.801], [3.179, 8.47, 0.546], [7.423, 1.842, 2.929], [9.107, 8.006, 4.85], [3.24, 8.674, 8.157], [3.022, 0.183, 1.951], [8.708, 6.101, 9.772], [5.804, 8.527, 6.743], [8.896, 7.835, 7.811], [7.184, 2.116, 9.482], [9.681, 1.137, 8.456], [6.646, 7.837, 4.233], [8.416, 0.679, 0.838], [2.058, 0.389, 8.183], [6.332, 9.857, 10.071], [0.588, 6.583, 4.288], [0.752, 7.244, 8.157], [9.155, 2.555, 6.643], [0.759, 9.51, 10.153], [1.311, 1.96, 10.028], [9.218, 5.831, 6.297], [6.403, 10.082, 2.223], [8.612, 6.329, 2.957], [0.226, 1.354, 1.662], [4.337, 6.828, 5.391], [6.382, 10.378, 4.818], [6.652, 7.543, 1.094], [5.018, 3.671, 2.975], [7.608, 4.268, 8.152], [5.826, 0.438, 7.877], [4.061, 10.037, 5.745], [3.948, 8.612, 3.465], [3.02, 6.023, 3.108], [1.639, 0.725, 5.254], [1.228, 7.519, 1.915], [2.142, 2.292, 3.047], [1.229, 5.443, 6.462], [2.4, 4.199, 9.01], [8.772, 9.487, 2.637], [8.089, 10.279, 6.868], [6.487, 2.688, 5.342], [3.333, 3.042, 0.914], [6.563, 7.168, 8.6], [4.487, 5.564, 8.275], [0.135, 9.601, 6.627], [3.342, 4.502, 5.093], [8.729, 9.408, 9.783], [0.518, 3.174, 4.679], [4.203, 1.66, 4.321], [3.496, 5.688, 0.438], [6.39, 5.398, 3.899], [9.242, 7.693, 1.016], [0.967, 4.402, 1.6], [8.699, 4.181, 4.595], [5.769, 1.788, 0.894], [10.205, 4.344, 8.212], [3.679, 2.061, 6.831], [9.293, 2.864, 10.424], [0.853, 6.166, 10.251], [9.331, 0.692, 4.603], [1.352, 2.836, 7.004], [3.884, 0.357, 10.045], [0.904, 9.539, 3.261], [7.746, 3.997, 1.829], [4.468, 2.717, 9.136], [6.76, 6.01, 6.348]], "Ti": [[5.517, 1.17, 9.575], [9.558, 0.506, 6.601], [2.228, 6.266, 5.011], [7.956, 6.017, 7.968], [1.099, 5.358, 8.519], [5.223, 8.681, 4.914], [5.301, 6.745, 7.101], [7.631, 0.1, 3.538], [7.625, 2.328, 0.833], [2.419, 2.327, 8.371], [1.89, 5.915, 1.226], [1.549, 2.749, 1.221], [7.857, 6.545, 4.68], [4.482, 5.193, 3.811], [8.735, 2.903, 8.676]]}}, "structure_relaxed_by_dft": {"cubic_cell_side_angstrom": 10.57, "positions_angstrom": {"Hf": [[5.305, 1.137, 6.004], [10.025, 7.865, 2.942], [0.476, 0.946, 3.601], [2.544, 2.598, 5.178], [10.201, 0.721, 10.327], [7.072, 9.171, 8.263], [10.485, 7.515, 6.278], [4.236, 1.853, 2.284], [10.003, 7.77, 9.641], [2.26, 9.81, 6.538], [7.775, 5.907, 0.997]], "Nb": [[7.151, 3.562, 3.828], [2.618, 9.011, 2.31], [4.465, 4.519, 9.883], [2.7, 9.592, 9.627], [10.173, 3.993, 6.04], [7.508, 9.191, 0.964]], "O": [[6.11, 4.919, 0.031], [1.963, 7.934, 5.806], [3.153, 8.466, 0.547], [7.477, 1.835, 2.907], [9.108, 8.014, 4.84], [3.212, 8.664, 8.157], [3.011, 0.192, 1.953], [8.694, 6.095, 9.774], [5.77, 8.51, 6.753], [8.883, 7.81, 7.791], [7.183, 2.115, 9.471], [9.674, 1.132, 8.452], [6.638, 7.836, 4.239], [8.437, 0.664, 0.806], [2.047, 0.406, 8.18], [6.311, 9.869, 10.074], [0.59, 6.586, 4.282], [0.744, 7.233, 8.151], [9.146, 2.561, 6.635], [0.736, 9.514, 10.144], [1.331, 1.965, 10.038], [9.209, 5.822, 6.257], [6.4, 10.118, 2.222], [8.603, 6.333, 2.95], [0.23, 1.389, 1.665], [4.327, 6.802, 5.386], [6.367, 10.352, 4.835], [6.639, 7.545, 1.115], [5.034, 3.661, 2.986], [7.598, 4.258, 8.114], [5.816, 0.426, 7.878], [4.051, 10.034, 5.75], [3.944, 8.61, 3.473], [3.026, 6.035, 3.105], [1.645, 0.722, 5.241], [1.218, 7.526, 1.908], [2.166, 2.302, 3.043], [1.221, 5.439, 6.449], [2.392, 4.186, 9.031], [8.743, 9.476, 2.636], [8.072, 10.261, 6.87], [6.514, 2.654, 5.322], [3.355, 3.065, 0.919], [6.548, 7.15, 8.615], [4.5, 5.514, 8.276], [0.129, 9.59, 6.642], [3.327, 4.499, 5.067], [8.666, 9.348, 9.766], [0.505, 3.116, 4.648], [4.216, 1.652, 4.319], [3.497, 5.705, 0.43], [6.403, 5.389, 3.898], [9.23, 7.706, 1.017], [0.971, 4.417, 1.611], [8.717, 4.168, 4.574], [5.776, 1.81, 0.895], [10.185, 4.366, 8.194], [3.687, 2.066, 6.822], [9.292, 2.874, 10.407], [0.846, 6.171, 10.244], [9.329, 0.682, 4.619], [1.351, 2.854, 6.991], [3.872, 0.36, 10.06], [0.882, 9.548, 3.251], [7.751, 3.995, 1.823], [4.448, 2.693, 9.133], [6.755, 6.027, 6.347]], "Ti": [[5.525, 1.139, 9.591], [9.542, 0.496, 6.595], [2.241, 6.27, 4.997], [7.957, 6.01, 7.959], [1.101, 5.351, 8.504], [5.213, 8.68, 4.919], [5.289, 6.724, 7.117], [7.609, 0.089, 3.547], [7.649, 2.319, 0.839], [2.45, 2.33, 8.348], [1.892, 5.928, 1.218], [1.561, 2.767, 1.22], [7.863, 6.544, 4.675], [4.493, 5.197, 3.811], [8.716, 2.898, 8.656]]}}, "run_times": ["melt and quench on the learned potential PET-MAD-S 1.6 (with VASP's single points, to correct its pressure), 6 runs (96 to 103 atoms): 7,635 to 8,369 s each on 4 vCPUs (AMD EPYC).", "r²SCAN+rVV10 relaxation in VASP, 6 runs (96 to 103 atoms): 382 to 4,881 s each on 16 vCPUs (AMD EPYC, Intel Xeon).", "r²SCAN response to a field in VASP, 4 runs (96 to 100 atoms): 1,970 to 2,604 s each on 16 vCPUs (AMD EPYC, Intel Xeon).", "r²SCAN+rVV10 force constants in VASP, 4 runs (96 to 100 atoms): 561 to 4,580 s each on 16 vCPUs (AMD EPYC, Intel Xeon).", "r²SCAN+rVV10 elastic constants in VASP, 5 runs (96 to 103 atoms): 1,435 to 2,971 s each on 16 vCPUs (AMD EPYC, Intel Xeon).", "HSE06 levels in VASP, 4 runs (96 to 100 atoms): 334 to 382 s each on 16 vCPUs (AMD EPYC, Intel Xeon).", "r²SCAN optical spectrum in VASP, 4 runs (96 to 100 atoms): 488 to 1,977 s each on 16 vCPUs (AMD EPYC, Intel Xeon).", "r²SCAN+rVV10 elastic constants in VASP, with no result: 1,617 s on 16 vCPUs (AMD EPYC)."]}